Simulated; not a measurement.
{"formula": "Mn3Al2Si3O12", "space_group": "Ia-3d", "property": "relaxed structure and ground state", "method": {"name": "revPBE+D3", "program": "dft", "in_general": "The crystal is relaxed with density functional theory in a plane-wave PAW code, using revPBE+D3, with spin. That is revPBE, a GGA functional, with the D3(BJ) correction for dispersion forces. DFT starts from a learned potential's guess (PET-MAD or PET-OMat) where that lies near the starting structure, and from the starting structure too where the guess goes far. A few collinear magnetic orders are tried wherever a moment survives, and the relaxation keeps the starting symmetry unless such an order lowers it. All this is at 0 K, for perfectly ordered crystals, without zero-point energy, spin–orbit coupling or a Hubbard U."}, "caution": "Some of these results are doubtful; see the notes after them.", "structure": {"cell": {"a": 11.631}, "sites": [["Mn", "24c", 0.125, 0, 0.25], ["Al", "16a", 0, 0, 0], ["Si", "24d", 0.375, 0, 0.25], ["O", "96h", 0.0348, 0.0488, 0.6521]], "relaxed_in": "revPBE+D3", "starting_structure": "a measured one from the Crystallography Open Database", "before_relaxation": {"space_group": "Ia-3d", "cell": {"a": 11.615}, "sites": [["Mn", "24c", 0.125, 0, 0.25], ["Al", "16a", 0, 0, 0], ["Si", "24d", 0.375, 0, 0.25], ["O", "96h", 0.0348, 0.0479, 0.6523]]}}, "values": {"volume_Å3_per_atom": 9.83, "density_g_per_cm3": 4.18, "formation_energy_eV_per_atom": -2.45, "band_gap_eV": 2.64, "least_direct_gap_eV": 2.64, "magnetic_order": "antiferromagnetic", "net_spin_moment_μB_per_formula_unit": 0.0, "largest_atomic_spin_moment_μB": 4.26}, "measured": ["Measured at 298 K: a = 11.615 Å (Rodehorst et al., American Mineralogist 87, 542, 2002; COD 9002692). The relaxed volume is 0.4% larger. In the measured cell, the relaxed fractional coordinates put every atom within 0.02 Å of its measured place."], "notes_on_the_results": {"notes": ["Relaxed Mn₃Al₂Si₃O₁₂: space group Ia-3d, 80 atoms in the primitive cell, 9.83 Å³ per atom, 4.18 g/cm³", "Neighbours: Mn has 8 O (4 at 2.25 and 4 at 2.40 Å). Al has 6 O at 1.90 Å [AlO₆ octahedron]. Si has 4 O at 1.65 Å [SiO₄ tetrahedron, angles 101 to 114°]. O has 1 Si at 1.65 Å, 1 Al at 1.90 Å (Si–O–Al 132°) and 2 Mn at 2.25 and 2.40 Å. The shortest Mn–Si distance is 2.91 Å, Mn–Al 3.25 Å, Al–Si 3.25 Å, Mn–Mn 3.56 Å and Si–Si 3.56 Å.", "Formation energy: −2.450 eV per atom, from antiferromagnetic γ-Mn (space group I4/mmm, not its usual form), fcc Al (space group Fm-3m), Si (space group Fd-3m) and O₂ molecules.", "D3's coefficients for Mn aren't steady in this crystal. As its lengths go from 85% to 102%, their change moves D3's energy by 130 meV per atom, by the program s-dftd3. In our tests of HSE06+D3, crystals in which it moved by over 8 meV per atom typically came out 2% larger in volume than in r²SCAN+rVV10, and others 3% smaller. So this cell and its energy may be false.", "Magnetism: antiferromagnetic, with no net moment. Spins are opposed in 2/3 of the Mn–Mn pairs at 3.56 Å. The moments within atomic spheres, whose radii are about 0.4 of each atom's shortest bond and so grow with it, are Mn ±4.25; O ±0.04 and 0.00 μB.", "This is the lowest state found from 21 collinear starts. On the structure relaxed from parallel spins, rougher runs with fewer k-points give the states these energies in meV per Mn, by the share of Mn–Mn pairs that are opposed: this order (2/3 at 3.56 Å, 1/3 at 5.44 Å, 2/3 at 5.82 Å and 2/3 at 6.50 Å), −14.3; 2/3 at 3.56 Å, 1/3 at 5.44 Å, all at 5.82 Å and half at 6.50 Å, −14.3; 2/3 at 3.56 Å, 5/12 at 5.44 Å, 2/3 at 5.82 Å and half at 6.50 Å, −13.5; 2/3 at 3.56 Å, 1/3 at 5.44 Å, 2/3 at 5.82 Å and 1/3 at 6.50 Å, −13.4; parallel, 0. With the full k-points, and relaxed only where that promised a gain, this state lies 14.3 meV per Mn below parallel spins. Relaxing this order promised next to no gain, so its structure is the one to which the parallel start relaxed. The list leaves out further states, from −12.9 up.", "By our own fit to the orders' energies, the Mn–Mn pairs at 3.56 Å favour opposed spins, yet this order has 1/3 of them parallel. So a non-collinear order, which this search leaves out, is likely to be lower.", "Band gap (revPBE+D3): 2.64 eV, direct, at N. The conduction bands are as low at Γ, to within 0.01 eV."], "on_the_method": {"caveats": ["D3's coefficients for Mn aren't steady in this crystal. As its lengths go from 85% to 102%, their change moves D3's energy by 130 meV per atom, by the program s-dftd3. In our tests of HSE06+D3, crystals in which it moved by over 8 meV per atom typically came out 2% larger in volume than in r²SCAN+rVV10, and others 3% smaller. So this cell and its energy may be false.", "D3's coefficients change steeply with this crystal's size, which may have given it a false cell, energy, modulus or magnetic order."]}}, "run_times": {"this_calculation": ["The learned potential PET-OMat, first guess at the structure, which DFT may not use (80 atoms): 19 s on 4 vCPUs (Intel Xeon).", "revPBE+D3 single point, 12 runs (spin-polarised): from 12 s (80 atoms, 2×2×2 k-mesh, light settings) to 60 s (80 atoms, 4×4×4 k-mesh) on 16 vCPUs, summing to 5.7 min.", "revPBE+D3 single point, 14 runs (80 atoms, 2×2×2 k-mesh, spin-polarised, light settings): 24 to 38 s each on 4 vCPUs (AMD EPYC), summing to 7.6 min.", "revPBE+D3 relaxation (80 atoms, 3×3×3 k-mesh, spin-polarised, 6 steps): 27 s on 16 vCPUs (Intel Xeon).", "revPBE+D3 single point with band energies, 2 runs (80 atoms, 4×4×4 k-mesh, spin-polarised): 81 s (bands at 14 k-points) and 1.7 min (bands at 25 k-points) on 16 vCPUs (AMD EPYC).", "s-dftd3, D3 dispersion energies at several volumes (80 atoms): 1 s on 4 vCPUs (AMD EPYC).", "Together these used 3.0 vCPU-hours."]}}